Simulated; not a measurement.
{"material": "In₀.₁₈₇₅Ga₀.₈₁₂₅P₀.₆₂₅Sb₀.₃₇₅/Ge on GaAs(110)", "family": "junctions between semiconductors of different families", "design": {"substrate": "GaAs", "face": "110", "first": "In0.1875Ga0.8125P0.625Sb0.375", "second": "Ge"}, "junction": "In₀.₁₈₇₅Ga₀.₈₁₂₅P₀.₆₂₅Sb₀.₃₇₅/Ge on GaAs(110)", "substrate": "GaAs", "face": "110", "method": "VASP. Each layer is strained to the substrate's lattice and relaxed in r²SCAN+rVV10. Its band edges are HSE06's, plus the shift that spin–orbit coupling gives the valence edge in r²SCAN. A superlattice of the two, relaxed in r²SCAN, lines them up. An alloy's conduction edge is the centre of its lowest unfolded valley. Its valence edge comes from the centre of its cell's three top levels, split again by the standard three-band formula, with its parents' calculated splitting under this strain and the cell's own strength of spin–orbit coupling.", "check_against_measurements": {"summary": "Against 14 measured junctions between families, the barrier for holes missed by 0.38 eV on average and by up to 0.75. Ten have germanium or its tin alloy as one side, six of them from one laboratory, and all ten steps came out too large in size. Only two join a III–V to a II–VI, and both came out about 0.2 eV too small. The other two, with silicon and copper chloride, came out 0.6 eV too small, and silicon-rich layers were left out of these rules after that was seen. Ten were measured on (001), where the offset depends on the interface's make-up, and all were calculated on (110). Barriers for electrons missed by 0.34 on average, their changes were no better than predicting none, and the gaps weren't scored.", "properties": {"barrier for holes": {"bar": "missed, with values 0.38 eV off on average against a bar of 0.34, though its error in a change is 0.17 where predicting no change has 0.49", "least_change_taken_as_resolved": "0.65 eV"}}, "failed": {"barrier for electrons": "an error in a change of 0.34 eV, against a bar of 0.17 and 0.33 for predicting no change"}}, "limits": "The atoms are at rest and the interfaces abrupt. Each layer is taken as coherent and uniform, whether or not it could be grown so. This method's gaps are mostly too small, by up to about 0.3 eV in cubic III–V compounds, 0.5 in cubic II–VI ones and 0.9 in ZnO, so it can close a narrow gap that is really open. Real interfaces between families mix and dope each other, which is left out. Against the centre of the top levels in cells of 256 atoms, in r²SCAN without spin–orbit coupling, an alloy's valence edge was mostly within 0.04 eV, but up to 0.12 too low in alloys of very unlike anions, whose highest, partly localised level lay up to 0.18 above it. The small cell also mixes the valleys, so the conduction edge can lie 0.3 eV above the cell's lowest level, and is then uncertain by about 0.1.", "definition": "A barrier is the step in energy that a carrier meets in passing from the first layer into the second, as the mean of the superlattice's two interfaces. For electrons it is the second layer's conduction edge less the first's, and for holes the first layer's valence edge less the second's.", "barriers_eV": {"HSE06": {"electrons": -0.141, "holes": -0.248}, "HSE06 with spin–orbit coupling": {"electrons": -0.141, "holes": -0.241}}, "alignment_as_calculated": "of type I, with both carriers in the second layer, though its smaller barrier is near enough to zero for the method's error to change the type", "first_layer": {"material": "In0.1875Ga0.8125P0.625Sb0.375", "cell": "one special quasirandom structure of 32 atoms", "unstrained_a_by_Vegards_law_A": 5.77, "mean_strain_in_plane_percent": -2.06, "strain_along_growth_axis_percent": 1.35, "mean_tensile_stress_in_plane_GPa": -2.9, "mean_bond_lengths_A": {"Ga–P": 2.384, "Ga–Sb": 2.58, "In–P": 2.51, "In–Sb": 2.721}, "band_gap_eV": {"HSE06": 1.195, "HSE06 with spin–orbit coupling": 1.093}, "HSE06_valleys_above_conduction_edge_eV": {"X": [0.44, 0.45, 0.0], "Δ": [0.42, 0.42, 0.02], "L": [0.46, 0.43, 0.08, 0.12], "Γ": [0.17]}, "splitting_of_top_two_valence_bands_from_its_parents_under_this_strain_eV": 0.135, "small_cells_own_highest_level_above_the_valence_edge_eV": 0.22, "structure_before_relaxing": {"cell_A": [[7.992, 0.0, 0.0], [0.0, 11.302, 0.0], [0.0, 0.0, 8.263]], "symbols": ["In", "P", "Ga", "Sb", "In", "P", "Ga", "P", "In", "P", "Ga", "Sb", "Ga", "Sb", "Ga", "Sb", "Ga", "P", "Ga", "P", "Ga", "P", "Ga", "P", "Ga", "P", "Ga", "Sb", "Ga", "Sb", "Ga", "P"], "positions_A": [[0.0, 0.0, 1.033], [0.0, 1.413, 3.099], [1.998, 2.826, 3.099], [1.998, 4.238, 1.033], [0.0, 0.0, 5.164], [0.0, 1.413, 7.23], [1.998, 2.826, 7.23], [1.998, 4.238, 5.164], [0.0, 5.651, 1.033], [0.0, 7.064, 3.099], [1.998, 8.476, 3.099], [1.998, 9.889, 1.033], [0.0, 5.651, 5.164], [0.0, 7.064, 7.23], [1.998, 8.476, 7.23], [1.998, 9.889, 5.164], [3.996, 0.0, 1.033], [3.996, 1.413, 3.099], [5.994, 2.826, 3.099], [5.994, 4.238, 1.033], [3.996, 0.0, 5.164], [3.996, 1.413, 7.23], [5.994, 2.826, 7.23], [5.994, 4.238, 5.164], [3.996, 5.651, 1.033], [3.996, 7.064, 3.099], [5.994, 8.476, 3.099], [5.994, 9.889, 1.033], [3.996, 5.651, 5.164], [3.996, 7.064, 7.23], [5.994, 8.476, 7.23], [5.994, 9.889, 5.164]]}, "structure_after_relaxing": {"cell_A": [[7.992, 0.0, 0.0], [0.0, 11.302, 0.0], [0.0, 0.0, 8.27]], "symbols": ["In", "P", "Ga", "Sb", "In", "P", "Ga", "P", "In", "P", "Ga", "Sb", "Ga", "Sb", "Ga", "Sb", "Ga", "P", "Ga", "P", "Ga", "P", "Ga", "P", "Ga", "P", "Ga", "Sb", "Ga", "Sb", "Ga", "P"], "positions_A": [[0.0, 0.319, 1.033], [-0.035, 1.645, 3.151], [2.047, 2.742, 3.249], [2.087, 4.113, 1.051], [-0.145, 0.133, 5.146], [-0.032, 1.659, 7.167], [2.052, 2.807, 7.05], [2.021, 4.176, 5.105], [-0.164, 5.647, 1.174], [-0.045, 7.034, 3.269], [2.036, 8.215, 3.153], [2.065, 9.861, 1.12], [-0.009, 5.469, 5.051], [-0.055, 7.052, 7.105], [2.052, 8.468, 7.252], [2.087, 9.879, 5.133], [4.01, 0.25, 1.05], [4.037, 1.452, 3.145], [5.945, 2.861, 3.117], [5.892, 4.075, 1.071], [4.125, 0.132, 5.131], [4.036, 1.45, 7.171], [5.94, 2.914, 7.2], [5.974, 4.167, 5.116], [4.159, 5.614, 1.199], [4.049, 6.925, 3.165], [5.954, 8.379, 3.272], [5.937, 9.854, 1.071], [4.008, 5.482, 5.047], [4.058, 6.914, 7.219], [5.934, 8.641, 7.044], [5.879, 9.9, 5.096]]}}, "second_layer": {"material": "Ge", "cell": "four atoms", "unstrained_a_by_Vegards_law_A": 5.65, "mean_strain_in_plane_percent": 0.02, "strain_along_growth_axis_percent": 0.04, "mean_tensile_stress_in_plane_GPa": -0.0, "mean_bond_lengths_A": {"Ge–Ge": 2.447}, "band_gap_eV": {"HSE06": 0.806, "HSE06 with spin–orbit coupling": 0.711}, "HSE06_valleys_above_conduction_edge_eV": {"L": [0.0, 0.0, -0.0, -0.0], "Γ": [0.08], "Δ": [0.24, 0.24, 0.24], "X": [0.44, 0.44, 0.44]}, "r2SCAN_splitting_of_top_two_valence_bands_eV": 0.002, "structure_before_relaxing": {"cell_A": [[3.996, 0.0, 0.0], [0.0, 5.651, 0.0], [0.0, 0.0, 3.995]], "symbols": ["Ge", "Ge", "Ge", "Ge"], "positions_A": [[0.0, 0.0, 0.999], [0.0, 1.413, 2.996], [1.998, 2.826, 2.996], [1.998, 4.238, 0.999]]}, "structure_after_relaxing": {"cell_A": [[3.996, 0.0, 0.0], [0.0, 5.651, 0.0], [0.0, 0.0, 3.997]], "symbols": ["Ge", "Ge", "Ge", "Ge"], "positions_A": [[0.0, 0.0, 0.999], [-0.0, 1.413, 2.998], [1.998, 2.826, 2.998], [1.998, 4.238, 0.999]]}}, "superlattice_before_relaxing": {"cell_A": [[7.992, 0.0, 0.0], [0.0, 11.302, 0.0], [0.0, 0.0, 32.528]], "symbols": ["In", "P", "Ga", "Sb", "In", "P", "Ga", "P", "In", "P", "Ga", "Sb", "Ga", "Sb", "Ga", "Sb", "Ga", "P", "Ga", "P", "Ga", "P", "Ga", "P", "Ga", "P", "Ga", "Sb", "Ga", "Sb", "Ga", "P", "In", "P", "Ga", "Sb", "In", "P", "Ga", "P", "In", "P", "Ga", "Sb", "Ga", "Sb", "Ga", "Sb", "Ga", "P", "Ga", "P", "Ga", "P", "Ga", "P", "Ga", "P", "Ga", "Sb", "Ga", "Sb", "Ga", "P", "Ge", "Ge", "Ge", "Ge", "Ge", "Ge", "Ge", "Ge", "Ge", "Ge", "Ge", "Ge", "Ge", "Ge", "Ge", "Ge", "Ge", "Ge", "Ge", "Ge", "Ge", "Ge", "Ge", "Ge", "Ge", "Ge", "Ge", "Ge", "Ge", "Ge", "Ge", "Ge", "Ge", "Ge", "Ge", "Ge", "Ge", "Ge", "Ge", "Ge", "Ge", "Ge", "Ge", "Ge", "Ge", "Ge", "Ge", "Ge", "Ge", "Ge", "Ge", "Ge", "Ge", "Ge", "Ge", "Ge", "Ge", "Ge", "Ge", "Ge", "Ge", "Ge", "Ge", "Ge"], "positions_A": [[0.0, 0.319, 1.033], [7.957, 1.645, 3.151], [2.047, 2.742, 3.249], [2.087, 4.113, 1.051], [7.846, 0.133, 5.146], [7.959, 1.659, 7.167], [2.052, 2.807, 7.05], [2.021, 4.176, 5.105], [7.828, 5.647, 1.174], [7.947, 7.034, 3.269], [2.036, 8.215, 3.153], [2.065, 9.861, 1.12], [7.983, 5.469, 5.051], [7.937, 7.052, 7.105], [2.052, 8.468, 7.252], [2.087, 9.879, 5.133], [4.01, 0.25, 1.05], [4.037, 1.452, 3.145], [5.945, 2.861, 3.117], [5.892, 4.075, 1.071], [4.125, 0.132, 5.131], [4.036, 1.45, 7.171], [5.94, 2.914, 7.2], [5.974, 4.167, 5.116], [4.159, 5.614, 1.199], [4.049, 6.925, 3.165], [5.954, 8.379, 3.272], [5.937, 9.854, 1.071], [4.008, 5.482, 5.047], [4.058, 6.914, 7.219], [5.934, 8.641, 7.044], [5.879, 9.9, 5.096], [0.0, 0.319, 9.303], [7.957, 1.645, 11.422], [2.047, 2.742, 11.519], [2.087, 4.113, 9.322], [7.846, 0.133, 13.416], [7.959, 1.659, 15.438], [2.052, 2.807, 15.32], [2.021, 4.176, 13.376], [7.828, 5.647, 9.444], [7.947, 7.034, 11.539], [2.036, 8.215, 11.423], [2.065, 9.861, 9.391], [7.983, 5.469, 13.322], [7.937, 7.052, 15.376], [2.052, 8.468, 15.523], [2.087, 9.879, 13.404], [4.01, 0.25, 9.32], [4.037, 1.452, 11.416], [5.945, 2.861, 11.388], [5.892, 4.075, 9.341], [4.125, 0.132, 13.401], [4.036, 1.45, 15.442], [5.94, 2.914, 15.471], [5.974, 4.167, 13.386], [4.159, 5.614, 9.469], [4.049, 6.925, 11.436], [5.954, 8.379, 11.542], [5.937, 9.854, 9.341], [4.008, 5.482, 13.317], [4.058, 6.914, 15.49], [5.934, 8.641, 15.314], [5.879, 9.9, 13.366], [0.0, 0.0, 17.54], [0.0, 1.413, 19.538], [1.998, 2.826, 19.538], [1.998, 4.238, 17.54], [0.0, 0.0, 21.537], [0.0, 1.413, 23.535], [1.998, 2.826, 23.535], [1.998, 4.238, 21.537], [0.0, 0.0, 25.534], [0.0, 1.413, 27.532], [1.998, 2.826, 27.532], [1.998, 4.238, 25.534], [0.0, 0.0, 29.53], [0.0, 1.413, 31.529], [1.998, 2.826, 31.529], [1.998, 4.238, 29.53], [0.0, 5.651, 17.54], [0.0, 7.064, 19.538], [1.998, 8.477, 19.538], [1.998, 9.889, 17.54], [0.0, 5.651, 21.537], [0.0, 7.064, 23.535], [1.998, 8.477, 23.535], [1.998, 9.889, 21.537], [0.0, 5.651, 25.534], [0.0, 7.064, 27.532], [1.998, 8.477, 27.532], [1.998, 9.889, 25.534], [0.0, 5.651, 29.53], [0.0, 7.064, 31.529], [1.998, 8.477, 31.529], [1.998, 9.889, 29.53], [3.996, 0.0, 17.54], [3.996, 1.413, 19.538], [5.994, 2.826, 19.538], [5.994, 4.238, 17.54], [3.996, 0.0, 21.537], [3.996, 1.413, 23.535], [5.994, 2.826, 23.535], [5.994, 4.238, 21.537], [3.996, 0.0, 25.534], [3.996, 1.413, 27.532], [5.994, 2.826, 27.532], [5.994, 4.238, 25.534], [3.996, 0.0, 29.53], [3.996, 1.413, 31.529], [5.994, 2.826, 31.529], [5.994, 4.238, 29.53], [3.996, 5.651, 17.54], [3.996, 7.064, 19.538], [5.994, 8.477, 19.538], [5.994, 9.889, 17.54], [3.996, 5.651, 21.537], [3.996, 7.064, 23.535], [5.994, 8.477, 23.535], [5.994, 9.889, 21.537], [3.996, 5.651, 25.534], [3.996, 7.064, 27.532], [5.994, 8.477, 27.532], [5.994, 9.889, 25.534], [3.996, 5.651, 29.53], [3.996, 7.064, 31.529], [5.994, 8.477, 31.529], [5.994, 9.889, 29.53]]}, "superlattice_after_relaxing": {"cell_A": [[7.992, 0.0, 0.0], [0.0, 11.302, 0.0], [0.0, 0.0, 32.528]], "symbols": ["In", "P", "Ga", "Sb", "In", "P", "Ga", "P", "In", "P", "Ga", "Sb", "Ga", "Sb", "Ga", "Sb", "Ga", "P", "Ga", "P", "Ga", "P", "Ga", "P", "Ga", "P", "Ga", "Sb", "Ga", "Sb", "Ga", "P", "In", "P", "Ga", "Sb", "In", "P", "Ga", "P", "In", "P", "Ga", "Sb", "Ga", "Sb", "Ga", "Sb", "Ga", "P", "Ga", "P", "Ga", "P", "Ga", "P", "Ga", "P", "Ga", "Sb", "Ga", "Sb", "Ga", "P", "Ge", "Ge", "Ge", "Ge", "Ge", "Ge", "Ge", "Ge", "Ge", "Ge", "Ge", "Ge", "Ge", "Ge", "Ge", "Ge", "Ge", "Ge", "Ge", "Ge", "Ge", "Ge", "Ge", "Ge", "Ge", "Ge", "Ge", "Ge", "Ge", "Ge", "Ge", "Ge", "Ge", "Ge", "Ge", "Ge", "Ge", "Ge", "Ge", "Ge", "Ge", "Ge", "Ge", "Ge", "Ge", "Ge", "Ge", "Ge", "Ge", "Ge", "Ge", "Ge", "Ge", "Ge", "Ge", "Ge", "Ge", "Ge", "Ge", "Ge", "Ge", "Ge", "Ge", "Ge"], "positions_A": [[0.01, 0.179, 1.112], [7.952, 1.565, 3.187], [2.045, 2.664, 3.273], [2.071, 4.143, 1.123], [7.847, 0.054, 5.189], [7.96, 1.555, 7.225], [2.048, 2.707, 7.097], [2.018, 4.07, 5.15], [7.835, 5.726, 1.077], [7.939, 6.909, 3.311], [2.033, 8.061, 3.183], [2.064, 9.705, 1.157], [7.98, 5.354, 5.088], [7.937, 6.965, 7.127], [2.048, 8.391, 7.249], [2.087, 9.798, 5.116], [3.996, 0.124, 1.186], [4.041, 1.374, 3.219], [5.945, 2.802, 3.13], [5.901, 4.115, 1.104], [4.122, 0.056, 5.196], [4.031, 1.356, 7.228], [5.942, 2.808, 7.234], [5.973, 4.06, 5.155], [4.143, 5.679, 1.073], [4.051, 6.797, 3.186], [5.949, 8.243, 3.352], [5.936, 9.726, 1.178], [4.007, 5.37, 5.071], [4.055, 6.832, 7.227], [5.935, 8.557, 7.074], [5.877, 9.822, 5.133], [-0.0, 0.221, 9.364], [7.953, 1.57, 11.471], [2.046, 2.664, 11.559], [2.082, 4.031, 9.357], [7.86, 0.033, 13.446], [7.983, 1.494, 15.534], [2.027, 2.797, 15.453], [2.01, 4.082, 13.431], [7.825, 5.566, 9.471], [7.945, 6.949, 11.571], [2.041, 8.11, 11.432], [2.067, 9.764, 9.406], [7.988, 5.392, 13.356], [7.957, 6.982, 15.434], [2.001, 8.514, 15.641], [2.084, 9.769, 13.41], [4.01, 0.157, 9.362], [4.038, 1.372, 11.439], [5.943, 2.791, 11.398], [5.893, 3.993, 9.352], [4.117, 0.029, 13.4], [4.025, 1.414, 15.393], [5.98, 2.825, 15.457], [5.984, 4.083, 13.391], [4.157, 5.526, 9.477], [4.053, 6.822, 11.452], [5.95, 8.288, 11.579], [5.935, 9.759, 9.379], [4.001, 5.398, 13.35], [4.016, 6.962, 15.453], [5.97, 8.638, 15.44], [5.888, 9.797, 13.409], [-0.004, 0.145, 17.489], [0.005, 1.502, 19.525], [1.998, 2.904, 19.523], [2.01, 4.209, 17.474], [0.003, 0.067, 21.502], [-0.001, 1.51, 23.484], [2.002, 2.922, 23.486], [2.003, 4.348, 21.495], [0.001, 0.096, 25.483], [0.006, 1.488, 27.492], [1.995, 2.91, 27.489], [1.999, 4.322, 25.494], [-0.009, 0.097, 29.502], [-0.022, 1.54, 31.47], [2.027, 2.834, 31.397], [2.013, 4.335, 29.474], [-0.011, 5.589, 17.621], [0.006, 7.168, 19.492], [1.998, 8.611, 19.497], [1.997, 10.03, 17.493], [0.001, 5.763, 21.502], [-0.001, 7.152, 23.511], [2.001, 8.555, 23.526], [1.999, 9.96, 21.53], [0.001, 5.735, 25.5], [0.003, 7.145, 27.495], [1.992, 8.579, 27.508], [1.997, 9.985, 25.506], [-0.003, 5.725, 29.487], [-0.017, 7.146, 31.455], [2.038, 8.455, 31.407], [2.009, 9.993, 29.51], [4.005, 0.137, 17.431], [3.993, 1.503, 19.487], [5.996, 2.887, 19.546], [5.986, 4.196, 17.503], [3.997, 0.067, 21.48], [4.0, 1.502, 23.482], [5.993, 2.927, 23.515], [5.994, 4.345, 21.512], [3.997, 0.095, 25.5], [3.993, 1.502, 27.515], [5.999, 2.897, 27.542], [5.995, 4.32, 25.537], [4.004, 0.105, 29.532], [4.003, 1.422, 31.609], [5.949, 2.918, 31.562], [5.981, 4.33, 29.538], [4.009, 5.594, 17.65], [3.996, 7.184, 19.505], [6.0, 8.6, 19.443], [5.999, 10.02, 17.424], [4.0, 5.767, 21.509], [4.0, 7.148, 23.522], [5.993, 8.563, 23.496], [5.997, 9.96, 21.485], [3.997, 5.736, 25.519], [3.992, 7.166, 27.506], [5.999, 8.565, 27.485], [5.996, 9.984, 25.488], [4.002, 5.739, 29.491], [4.032, 7.042, 31.546], [5.969, 8.506, 31.385], [5.983, 10.001, 29.468]]}, "run_times": ["r²SCAN+rVV10 relaxation of a strained layer in VASP, 2 runs (4 to 32 atoms): 121 to 2,504 s each on 16 vCPUs (AMD EPYC).", "r²SCAN and HSE06 levels of a strained layer in VASP, 2 runs (4 to 32 atoms): 413 to 2,854 s each on 16 vCPUs (AMD EPYC).", "r²SCAN levels of a strained layer, without and with spin–orbit coupling, in VASP, 2 runs (4 to 32 atoms): 45 to 915 s each on 16 vCPUs (AMD EPYC).", "r²SCAN relaxation of the superlattice in VASP (128 atoms): 3,506 s on 60 vCPUs (AMD EPYC)."]}